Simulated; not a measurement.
{"step": "Ti(NH2)Cl3* → Ti(NH2)Cl2* + Cl*", "face": "TiN(100)", "about": "Part of a network of reactions for the thermal atomic layer deposition of TiN on itself. The slab was cut from the crystal at rev-vdW-DF2's lattice (a = 4.230 Å), and is 6.4 Å thick, with its lowest 50% of atoms held and N and Ti outermost. In rev-vdW-DF2 it had the lowest surface energy of 6 endings with the film's own formula, of 6 low-index faces that aren't polar, each in its smallest cell. In rev-vdW-DF2's tests of this slab with Cl, CO and an adatom, a finer k-mesh than the energies' moved an energy of adsorption by up to 0.03 eV (1.4%), a wider cell (where the site was the same) by 0.010 eV (0.5%), and more held layers by 0.12 eV (6.2%), where the percentages are of those energies' mean size. Its low work function can bring the program's warning of density in the vacuum, but 7.5 Å more vacuum moved the energies of NH₃, NH₂ and Br by under 0.001 eV (0.1% of their binding). Vibrations are taken on a rigid slab, so by the reduced mass the stretch of a bond to one of its N, other than H's, can be a quarter or more too low.", "method": "Plane-wave PAW DFT in our DFT code. rev-vdW-DF2 made the structures and vibrations, from starts that learned potentials proposed, and r²SCAN+rVV10, optB88-vdW and RPBE are single points on those structures. optB88-vdW is close kin to rev-vdW-DF2, so their agreement shows little, and RPBE has no dispersion, so it binds large fragments too weakly. A star marks what is adsorbed. Each fragment is alone in its cell on a clean face, where a film that grows is crowded and rough. Energies are electronic, with no zero-point energy unless they say so. The slab is Ti48N48, with its lowest 48 atoms held, in a cell of 1.07 nm² by 22.5 Å, with a dipole correction. Its k-mesh is 2×2 shifted for structures and 3×3 for energies, which are extrapolated from a Gaussian smearing of 0.2 eV. Each energy had a search for lower electronic states. rev-vdW-DF2's also tested for a magnet, and the other methods have spin only where it found one. Wavenumbers are with the slab held still, so by the reduced mass the stretch of a bond to one of its atoms is too low, by up to about half where that atom is much the lighter. Reactants and products are each at their lowest found, and apart, from runs that aren't among those timed here. Atoms count as bonded within 1.22 times the sum of their covalent radii plus 0.1 Å, and hollows of different stacking aren't told apart.", "search": "The learned potential PET-MAD began 18 scans and 40 guesses with the bonds half made, and refined the lowest, which it also tried at 24 other places. Another learned potential climbed from 32 copies of the lowest tops. DFT tried 1 of the lowest paths, and a lower one may exist. Moves between sites and conformers are taken to be faster than the step. One calculator jumped between all these structures, which is the likely cause of any warning on its trajectory's energy.", "known_errors": ["Against 15 barriers of small molecules on Ru, Rh, Ir and NiAl, derived from measurements (three are those of functionals that match molecular beams, one of them RPBE), the mean absolute error was 0.41 eV (46% of the mean size) in rev-vdW-DF2, 0.50 (55%) in r²SCAN+rVV10, 0.35 (39%) in optB88-vdW and 0.16 (18%) in RPBE. On average rev-vdW-DF2 put the 7 from the gas 0.56 eV (77%) too low, the 5 splittings on the surface 0.29 eV (31%) too low and the 3 recombinations 0.28 eV (22%) too high. In rev-vdW-DF2, 29 differences between them of over 0.2 eV (0.87 on average) were 58% off, and 86% had the right sign. So rev-vdW-DF2 missed our pass mark (0.2 eV and 25%, with differences under 50% off and 85% right in sign). RPBE met it. Trends between faces are barely tested. No measured case had a halogen, a precursor or a large ligand, or was on Mo or a silicide.", "In all 26 whole reactions that were checked against tabulated enthalpies (of metal halides, carbonyls and RuO₄), all four methods put the way from the gaseous precursor to the film too far uphill, by a mean 1.6 to 1.9 eV a molecule (47% to 57% of the mean size). Their spread doesn't show this error, and how it's shared among the steps is unknown.", "A random 162 steps were searched again on PET-MAD alone, about three times as hard and from another seed. In rev-vdW-DF2 its top was over 0.1 eV lower (about 14% of a typical barrier) in 24, and that much higher in 11. Only 10 of the lower ones were converged saddles that lead to the products, and those were at most 0.5 eV lower.", "As a test of the program alone, VASP made r²SCAN+rVV10 single points on the same structures for 1099 steps of smaller fragments without spin. Its barriers differed from our DFT code's by a mean 0.004 eV (0.6% of their mean size), and by at most 0.03."], "outcome": "The top is a saddle that was converged on DFT's forces, with a negative curvature along its mode. DFT relaxations from its two sides gave the structures before and after it. Those could stop at 0.05 eV/Å, so either may be a shelf and no true minimum.", "top_above_the_reactants_eV": {"rev-vdW-DF2": 1.16, "r²SCAN+rVV10": 1.24, "optB88-vdW": 1.15, "RPBE": 1.06, "range": "0.18 eV, 16% of their mean size (0.09 eV without RPBE)"}, "reaction_energy_eV": {"rev-vdW-DF2": 1.05, "r²SCAN+rVV10": 1.12, "optB88-vdW": 1.03, "RPBE": 0.8, "range": "0.32 eV, 32% of their mean size (0.09 eV without RPBE)", "signs": "agree"}, "rates": {"about": "By transition-state theory, at kT/h over the highest in free energy of the top and the two sides, with no tunnelling, diffusion or count of equivalent paths. Where two fragments meet, a constant is per site, and is to be multiplied by both coverages. The adsorbate's atoms vibrate harmonically on a rigid slab, with imaginary modes and those under 50 cm⁻¹ raised to that, which understates the entropy of what is loosely bound.", "°C": [200, 300, 400], "forward": {"rev-vdW-DF2_zero_point_change_to_the_top_eV": -0.03, "rev-vdW-DF2_prefactor_over_the_top_at_300_°C_per_s": "1.4e+13", "log10_rate_constant_per_s": {"rev-vdW-DF2": [1.0, 3.2, 4.7], "r²SCAN+rVV10": [0.2, 2.5, 4.1], "optB88-vdW": [1.2, 3.4, 4.8], "RPBE": [2.2, 4.1, 5.5], "range": [2.0, 1.6, 1.4], "range_without_RPBE": [1.0, 0.9, 0.7]}}, "backward": {"rev-vdW-DF2_zero_point_change_to_the_top_eV": 0.0, "rev-vdW-DF2_prefactor_over_the_top_at_300_°C_per_s": "8.1e+11", "log10_rate_constant_per_s": {"rev-vdW-DF2": [10.7, 10.9, 11.0], "r²SCAN+rVV10": [10.6, 10.8, 11.0], "optB88-vdW": [10.7, 10.9, 11.0], "RPBE": [9.1, 9.6, 10.0], "range": [1.6, 1.3, 1.0], "range_without_RPBE": [0.1, 0.1, 0.0]}}}, "in_rev-vdW-DF2": {"apart": {"Ti(NH2)Cl3*": "Ti to 1 N and 4 Ti; Cl to 1 Ti (×3); N to 1 Ti", "Ti(NH2)Cl2*": "Ti to 1 N and 4 Ti; Cl to 1 Ti (×2); N to 1 Ti", "Cl*": "Cl to 1 Ti"}, "along_the_path": {"before": {"eV_against_the_top_on_the_structures_mesh": -1.17, "parting_Ti1–Cl4_Å": 2.38, "bonded": "Ti to 1 N and 4 Ti; Cl to 1 Ti (×3); N to 1 Ti"}, "top": {"eV_against_the_top_on_the_structures_mesh": 0.0, "parting_Ti1–Cl4_Å": 3.82, "bonded": "Ti to 1 N and 4 Ti; Cl to 1 Ti (×2); Cl to 2 Ti; N to 1 Ti"}, "after": {"eV_against_the_top_on_the_structures_mesh": -0.12, "parting_Ti1–Cl4_Å": 4.78, "bonded": "Ti to 1 N and 4 Ti; Cl to 1 Ti (×3); N to 1 Ti"}}, "at_the_top": {"bonds_to_the_slab_Å": {"Ti1–N(s)": [1.93], "Ti1–Ti(s)": [2.84, 2.92, 3.03, 3.2], "Cl2–Ti(s)": [2.57], "Cl3–Ti(s)": [2.66], "Cl4–Ti(s)": [2.62, 2.96], "N5–Ti(s)": [2.21]}, "own_bonds_Å": {"Ti1–Cl2": 2.31, "Ti1–Cl3": 2.33, "Ti1–N5": 2.02, "N5–H6": 1.03, "N5–H7": 1.02}, "bader_charge_e": -0.89, "bader_charges_e": {"Ti1": 1.68, "Cl2": -0.64, "Cl3": -0.67, "Cl4": -0.71, "N5": -1.29, "H6": 0.39, "H7": 0.36}, "work_function_eV": {"clean": 3.17, "with_it": 4.15}, "d_band_centre_of_the_bonded_atoms_when_clean_eV": 0.79, "largest_move_of_a_slab_atom_Å": 0.16, "wavenumbers_cm-1": "54i 69 84 90 116 132 147 165 185 194 276 301 348 376 538 550 636 716 1457 3285 3416", "structure_Å": "Ti1 0.00 0.00 1.99; Cl2 -0.49 2.19 2.52; Cl3 2.25 -0.07 2.60; Cl4 -0.50 -3.77 2.32; N5 -1.86 -0.75 2.19; H6 -1.90 -1.74 2.48; H7 -2.53 -0.21 2.75; Ti(s) 2.25 0.23 -0.04; Ti(s) -2.05 -0.62 -0.01; Ti(s) 0.50 -2.39 -0.09; Ti(s) -0.34 1.97 -0.03; N(s) 0.10 -0.19 0.07; Ti(s) -1.15 -4.73 -0.03"}}, "run_times": ["a search for a fragment's poses with the learned potential PET-MAD (103 atoms): 411 s on 16 vCPUs (AMD EPYC).", "a search for a step's saddles with the learned potential PET-MAD (103 atoms): 517 s on 16 vCPUs (AMD EPYC).", "rev-vdW-DF2 search for a saddle and its ends in our DFT code, with the learned potential PET-MAD choosing the steps (103 atoms): 454 s on 16 vCPUs (AMD EPYC).", "rev-vdW-DF2 relaxation of a slab in our DFT code (96 atoms): 72 s on 16 vCPUs (Intel Xeon).", "rev-vdW-DF2 single point on a slab in our DFT code, with a search for lower electronic states, 3 runs (96 to 103 atoms): 50 to 317 s each on 16 vCPUs (AMD EPYC, Intel Xeon).", "r²SCAN+rVV10 single point on a slab in our DFT code, with a search for lower electronic states, 2 runs (96 to 103 atoms): 127 to 131 s each on 16 vCPUs (AMD EPYC).", "optB88-vdW single point on a slab in our DFT code, with a search for lower electronic states, 2 runs (96 to 103 atoms): 61 to 105 s each on 16 vCPUs (AMD EPYC, Intel Xeon).", "RPBE single point on a slab in our DFT code, with a search for lower electronic states, 2 runs (96 to 103 atoms): 38 to 47 s each on 16 vCPUs (AMD EPYC, Intel Xeon).", "searches for saddles and their ends with a learned potential, and not DFT (103 atoms): 22 s on one shared H100.", "rev-vdW-DF2 force constants of an adsorbate by finite differences in our DFT code, 2 runs (103 atoms): 294 to 308 s each on 16 vCPUs (AMD EPYC)."]}